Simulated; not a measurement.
{"formula": "MnF3", "space_group": "C2/c", "property": "electronic permittivity and Born charges", "method": {"name": "HSE06 perturbation theory, with the ions held, on the structure from r²SCAN+U (U = 1.7 eV on Mn), in its magnetic order", "program": "dft", "known_error": "In our tests of HSE06 on 15 magnetic insulators, beside four in which it gave no value or didn't finish, the electronic permittivity was typically 6% from the measured one, and no crystal's mean error was much over 10%, except in two compounds of Eu, whose values were 20 and 51% too high."}, "notes": ["The indices and the reflectance, at normal incidence, hold well below the gap and above the vibrations, and the polarisability is by Clausius and Mossotti's relation. A single permittivity is a mean over directions, and the single index and the reflectance follow from the mean electronic permittivity. The principal indices are listed lowest first, and the birefringence is their spread.", "Tensors have x along a and y in the plane of a and b, and a Born tensor is that of the atom at its site's listed position, with a row for each direction of the field. An element's sites are numbered in the structure's order.", "The structure's stability wasn't tested in HSE06.", "The remaining notes are on the crystal's structure and ground state.", "In our tests on five chlorides and bromides, the gap in r²SCAN with a U was up to 1.5 eV too narrow. We have tested no fluoride, whose gap may be several eV too narrow.", "r²SCAN+U can choose the wrong magnetic order, or give one to a crystal that really has none."], "caution": "Some of these results are doubtful; see the notes after them.", "values": {"electronic_permittivity": 2.74, "refractive_index": 1.65, "principal_refractive_indices": [1.606, 1.677, 1.678], "birefringence": 0.072, "reflectance_below_the_gap": 0.061, "electronic_polarisability_Å3_per_formula_unit": 4.43, "electronic_permittivity_tensor": [[2.58, 0, 0.01], [0, 2.81, 0], [0.01, 0, 2.81]], "born_charges_e": [{"site": "Mn", "mean": 3.51, "tensor": [[3.26, -0.54, 0.08], [0.31, 3.59, 0.2], [0.22, 0.16, 3.67]]}, {"site": "F1", "mean": -1.16, "tensor": [[-1.67, 0, -0.85], [0, -0.59, 0], [-0.84, 0, -1.23]]}, {"site": "F2", "mean": -1.17, "tensor": [[-0.8, -0.44, 0.38], [-0.32, -1.5, 0.77], [0.31, 0.8, -1.22]]}]}, "structure": {"cell": {"a": 8.902, "b": 5.048, "c": 5.514, "beta": 125.23}, "sites": [["Mn", "4c", 0.25, 0.25, 0], ["F", "4e", 0, 0.6304, 0.25], ["F", "8f", 0.1929, 0.0378, 0.2606]], "relaxed_in": "r²SCAN+U (U = 1.7 eV on Mn)", "starting_structure": "a measured one from the Crystallography Open Database"}, "ground_state": {"method": "r²SCAN+U", "program": "dft", "energy_above_hull_meV_per_atom": 0, "magnetic_order": "ferromagnetic"}, "notes_on_the_results": {"notes": ["Where the gap without exact exchange is narrow or closed, as it is here, HSE06's electronic permittivity can be far off.", "The remaining notes are on the crystal's structure and ground state.", "The gap depends on the magnetic order: on the k-points of the final runs in r²SCAN+U, an order with opposed spins at +7.9 meV per Mn has a gap about 1.0 eV wider than the given order's."]}, "run_times": {"this_property": ["HSE06 single point (8 atoms, 72 k-points, spin-polarised): 40 s on 16 vCPUs (AMD EPYC).", "HSE06 DFPT permittivity and Born charges with their ground state (8 atoms, 72 k-points, spin-polarised): 11 min on 16 vCPUs (AMD EPYC).", "Together these used 3.1 vCPU-hours."]}}